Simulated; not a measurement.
{"formula": "CsNaMoS4", "space_group": "P2_1/m", "property": "Bader charges", "method": {"name": "r²SCAN+rVV10, with Bader's analysis of the density", "program": "our DFT code", "known_error": "In our tests on over 100 crystals, our DFT code's and VASP's mean charges of an element differed by 0.01 e in the median, and by about 0.3 e at most, in perchlorates, where our DFT code's match a calculation with all the electrons."}, "notes": ["A Bader charge is not an oxidation state: in a salt it's usually smaller, and in an alloy it also counts how the atoms share the space.", "Our own script averages the atoms' charges, and gives any maximum of the density on a bond between two like atoms of a non-metal or metalloid to those atoms.", "The remaining notes are on the crystal's structure and ground state.", "The gap in r²SCAN+rVV10 is typically 20 to 30% too narrow, by our tests."], "structure": {"cell": {"a": 6.252, "b": 6.964, "c": 9.738, "beta": 110.89}, "sites": [["Cs", "2e", 0.1906, 0.25, 0.4147], ["Na", "2e", 0.2899, 0.25, 0.9696], ["Mo", "2e", 0.6846, 0.25, 0.8141], ["S", "2e", 0.8939, 0.25, 0.0465], ["S", "2e", 0.8931, 0.25, 0.6745], ["S", "4f", 0.5392, 0.4974, 0.2327]], "relaxed_in": "r²SCAN+rVV10", "starting_structure": "a calculated one from the Alexandria database"}, "values": {"mean_charges_e": {"Cs": 0.84, "Na": 0.88, "Mo": 1.61, "S": -0.83}, "mean_basin_volumes_Å3": {"Cs": 37.6, "Na": 9.9, "Mo": 14.2, "S": 34.1}}, "ground_state": {"method": "r²SCAN+rVV10", "program": "our DFT code", "energy_above_hull_meV_per_atom": 34, "magnetic_order": "none"}, "run_times": {"this_property": ["Our DFT code, r²SCAN+rVV10 single point with Bader charges (14 atoms, 96 k-points): 14 s on 16 vCPUs (Intel Xeon)."]}}